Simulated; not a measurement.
{"property": "binding of a point defect to a dislocation", "host": "AlAs", "host_structure": "zinc-blende", "dislocation": "30° Shockley partial", "burgers_vector": "1/6⟨112⟩, 2.32 Å long", "line": "⟨110⟩", "glide_plane": "{111}", "core": "As core", "form": "glide set, with its core atoms paired along the line", "defect": "Au in place of Al", "series": ["Substitutes for Al, and its vacancy, at the 30° Shockley partial (As core) in AlAs, by defect", "Au in place of Al at the dislocations of AlAs, by dislocation"], "definition": "The defect's energy in the perfect crystal less that at its best place found at the core, each over the same cell without it, so that a positive value means attraction. The defect is defined by the atoms added and removed, and may take any shape. The main value has the Fermi level at the middle of each method's own gap, and on each side the charge that HSE06 makes stable there, among those found. The cores' own bands keep their filling.", "cell": "A periodic cell of 576 atoms, 16.1 Å long along the line, has two straight dislocations of opposite sign, joined by a ribbon of intrinsic stacking fault. Each lies 19 Å from the nearest other, and the cell was strained to cancel its mean stress, except along the line. The two cores are chemically unlike, and can carry opposite charges, which shifts each one's electrostatic potential. One dislocation takes the defect.", "method": "Plane-wave PAW DFT in our DFT code, at 0 K, with no vibrations or spin–orbit coupling. Every run has a cutoff of 330 eV (the middle of its fade, and below the program's default for many elements), with our DFT code's larger frozen core for As, and Gaussian smearing of 0.01 eV. r²SCAN relaxed the structures, at its own lattice. The values in HSE06 and a dielectric-dependent r²SCAN hybrid (12.1% exact exchange, which is 1/ε∞ in r²SCAN) are single points on those. Each supercell's energy follows our DFT code's search for lower electronic states, magnetic ones included. The reference is a perfect supercell of 576 atoms with the same length along the line. Forces are under 0.02 eV/Å, at the k-point (¼, ¼, ¼). Charged cells have Kumagai and Oba's correction, with r²SCAN's static permittivity (a mean of 10.3), and the two cells are aligned by the potential at the atoms farthest from the cores. A charge counts only where our own test finds its carriers bound to the defect, and not spread through the cell or along a core. A carrier that only a hybrid's own relaxation would trap is missed.", "search": "At the core the learned potential PET-MAD made 67 relaxations, from unlike sites and from random leaps. At each charge of the main search another learned potential relaxed 47 starts. DFT relaxed 19 structures: the lowest of those and some sites picked for their strain or bonding, and at other charges its own lowest and some with a bond opened. The perfect crystal was searched likewise, with 7 in DFT.", "known_errors": "This kind of calculation missed its small check against measurements. In Si, r²SCAN binds neutral O 44% and neutral B 90% more strongly than measured, and neutral Au 53% more weakly, though measurements average over sites. A weaker check of sites, mostly against images of nitride alloys, passed with 9 of 10: in eight cases in GaN, AlN and diamond (four from one experiment) r²SCAN puts the solute on the observed side of the core, as its size alone would, and in GaN it picks the dislocation that gathers more Al, but not the one that gathers more Mg. Binding energies in other hosts, and the charge levels, are unchecked. In 15 repeats, a cell with 1.8 times the atoms changed r²SCAN's binding by 0.025 eV (3%) on average, and by up to 0.08 eV (20%) for a charged dopant in GaAs. In 5, a longer line changed it by 0.016 eV (1%) on average. In 29 random cases, two searches from different seeds, one twice as wide and neither with exchanges of atoms, gave main values within 0.05 eV in 25. For a vacancy and an interstitial in SiC they differed by 0.6 and 0.7 eV (19 and 66%). In 6 cases the energy at some charge differed by over 0.1 eV, so the other charges and the levels are less sure. On 67 bindings in 14 semiconductors, r²SCAN in VASP differed by 0.024 eV (2%) on average, and at most by 0.18 eV (43%), for Cu in InP. That leaves out five in which VASP ended in another spin state, and those in which it gave no value. In 58 tests of r²SCAN, PBEsol and RPBE on small cells, these settings gave forces within 0.5% of those at 600 eV with the default cores.", "doubts": ["A charged defect's binding here includes the electrostatic potential of a charged line, which depends on the distance to the other core, and in a real crystal on its screening."], "charge": {"at_the_core": -1, "in_the_perfect_crystal": -1}, "binding_energy_eV": {"r²SCAN": 1.15, "HSE06": 1.16, "dielectric-dependent r²SCAN hybrid": 1.18}, "agreement": "All find attraction. They span 0.03 eV, or 3% of their mean size.", "by_charge": {"+2": {"r²SCAN at the core": "changes the other dislocation's bonds, probably by passing carriers to it", "r²SCAN in the perfect crystal": "4 As at 2.53 Å, 0.0 μB, and metastable, as freeing carriers to a band gains 0.20 eV"}, "+1": {"r²SCAN at the core": "not calculated", "r²SCAN in the perfect crystal": "4 As at 2.54 Å, 3.0 μB"}, "0": {"r²SCAN at the core": "4 As at 2.53–2.56 Å, 0.0 μB", "r²SCAN in the perfect crystal": "4 As at 2.51–2.54 Å, 0.0 μB", "binding_eV": {"r²SCAN": 1.32, "HSE06": 1.37}}, "−1": {"r²SCAN at the core": "4 As at 2.54–2.57 Å, 1.0 μB", "r²SCAN in the perfect crystal": "4 As at 2.52–2.53 Å, 1.0 μB", "binding_eV": {"r²SCAN": 1.15, "HSE06": 1.16}}, "−2": {"r²SCAN at the core": "4 As at 2.51–2.59 Å, 0.0 μB, but not stable while the clean core is neutral, so the core itself may hold these carriers", "r²SCAN in the perfect crystal": "4 As at 2.52–2.53 Å, 0.0 μB"}, "−3": {"r²SCAN at the core": "4 As at 2.53–2.58 Å, 1.0 μB, but not stable while the clean core is neutral, so the core itself may hold these carriers", "r²SCAN in the perfect crystal": "not calculated"}}, "charge_levels": {"about": "Transitions between the charges that count, in eV above the perfect crystal's valence edge, so with no shallow, hydrogen-like ones. HSE06 has only the charges that r²SCAN makes stable, or nearly so, in or near its gap, at the core or in the crystal. The core's are given only within the window in which the clean core stays neutral, as judged by the clean array's bands and by opening a bond to trap two carriers.", "r²SCAN": {"crystal's_gap": 1.81, "in_the_perfect_crystal": {"+1/0": 0.22, "0/−1": 0.6, "−1/−2": 1.09}, "window": [0.69, 1.05], "at_the_core": {"0/−1": 0.78}, "binding_eV_with_the_Fermi_level_at_the_window's_ends": [1.23, 1.15]}, "HSE06": {"crystal's_gap": 2.09, "in_the_perfect_crystal": {"+1/0": 0.33, "0/−1": 0.72, "−1/−2": 1.21}, "window": [0.68, 1.34], "at_the_core": {"0/−1": 0.93}, "binding_eV_with_the_Fermi_level_at_the_window's_ends": [1.37, 1.03]}}, "by_place": {"about": "r²SCAN's binding at each unlike place that it relaxed, with the charge 0 there and in the perfect crystal. It leaves out 4 where the defect didn't hold that charge or the other dislocation changed, which may be lower.", "columns": ["x from the core's middle (Å)", "y", "the clean site's volume (% over the crystal's)", "nearest atoms", "binding (eV)"], "rows": [[1.8, 0.0, 7.8, "4 As at 2.53–2.56 Å", 1.32], [-2.3, 0.1, 7.2, "4 As at 2.53–2.54 Å", 1.32]]}, "structures_in_r²SCAN": {"about": "Of the main states. Atoms are given in Å from the guest, with z along the line, and at the core y normal to {111}. The crystal's nearest neighbours are 2.46 Å apart. A Löwdin charge depends on its basis, and suits only a comparison of the two places.", "clean_core": {"period_ang": 8.03, "in_8.03_ang_of_line": {"rings_of_3_4_5_or_7_atoms": {"5": 3}, "atoms_without_their_four_usual_neighbours": {"As bonded to 3 Al and 1 As": 2}}, "shortest_and_longest_bonds_ang": {"Al–As": [2.41, 2.55], "As–As": [2.53, 2.53]}, "least_and_greatest_bond_angle_deg": [91, 125]}, "at_the_core": {"ang_from_the_core's_middle": 1.8, "side": "level with its middle", "clean_site's_Voronoi_volume_percent_over_the_crystal's": 7.8, "clean_site's_neighbours": {"As": 4}, "electron's_potential_energy_at_the_clean_site_over_the_far_atoms'_eV": -0.46, "nearest_atoms": "4 As at 2.54–2.57 Å", "ang_off_its_site": 0.07, "host_atoms_that_moved_over_0.3_bonds": 0, "Lowdin_charge_e": 0.65, "moment_added_to_the_cell_muB": 1.0, "guest's_Hirshfeld_moment_muB": 0.22, "charge_correction_eV": 0.08, "atoms": ["Au 0.00 0.00 0.00", "As 1.24 -0.71 -2.10", "As -2.08 -0.89 1.16", "As 1.36 -0.92 1.95", "As -0.29 2.47 -0.67", "Al -1.44 3.24 1.31", "Al 0.17 0.03 3.82", "Al -2.05 -3.26 0.44", "Al 2.05 3.28 -0.49", "Al 1.36 -3.15 -1.93", "Al 3.56 0.04 1.79", "Al 3.52 0.08 -2.23", "Al 0.21 0.09 -4.18", "Al 1.43 -3.32 2.11", "As -0.19 2.45 3.40", "As -2.05 -0.97 3.65", "Al -4.25 0.11 0.77", "As -0.95 -3.94 -1.70", "As 3.31 2.49 1.55"]}, "in_the_perfect_crystal": {"nearest_atoms": "4 As at 2.52–2.53 Å", "ang_off_its_site": 0.02, "host_atoms_that_moved_over_0.3_bonds": 0, "Lowdin_charge_e": 0.66, "moment_added_to_the_cell_muB": 1.0, "guest's_Hirshfeld_moment_muB": 0.23, "charge_correction_eV": 0.08, "atoms": ["Au 0.00 0.00 0.00", "As 0.10 2.52 -0.01", "As -2.34 -0.94 -0.01", "As 1.16 -0.82 2.10", "As 1.15 -0.82 -2.10", "Al -3.43 -0.05 1.98", "Al -1.10 3.25 1.98", "Al -3.44 -0.05 -1.99", "Al -1.10 3.26 -1.99", "Al 3.44 -0.01 -2.02", "Al 3.45 -0.01 2.02", "Al 1.15 -3.25 -2.02", "Al 1.16 -3.25 2.02", "Al 0.03 -0.02 4.05", "Al 0.02 -0.02 -4.07", "Al 2.36 3.32 0.00", "Al -2.34 -3.34 0.00"]}}, "run_times": ["r²SCAN relaxation of the host alone in the dipole's cell, with a search for lower electronic states, in our DFT code (576 atoms): 28 s on one H100.", "a search of a defect's sites and shapes, with the learned potential PET-MAD, 2 runs (576 atoms): 135 to 218 s each on 16 vCPUs (AMD EPYC, Intel Xeon).", "r²SCAN relaxation of the defect in the dipole's cell, with a search for lower electronic states, in our DFT code, 19 runs (576 atoms): 48 to 323 s each on one H100.", "relaxations with a learned potential, and not DFT, 10 runs (576 atoms): 3 to 19 s each on one shared H100.", "HSE06 single point of the defect in the dipole's cell, with a search for lower electronic states, in our DFT code, 4 runs (576 atoms): 58 to 59 s each on one H100.", "HSE06 single point of the host alone in the dipole's cell, with a search for lower electronic states, in our DFT code (576 atoms): 48 s on one H100.", "r²SCAN relaxation of carriers that the clean core traps, in the dipole's cell, with a search for lower electronic states, in our DFT code, 2 runs (576 atoms): 32 to 42 s each on one H100.", "HSE06 single point of carriers that the clean core traps, in the dipole's cell, with a search for lower electronic states, in our DFT code (576 atoms): 60 s on one H100.", "dielectric-dependent r²SCAN hybrid single point of the defect in the dipole's cell, with a search for lower electronic states, in our DFT code (576 atoms): 80 s on one H100.", "dielectric-dependent r²SCAN hybrid single point of the host alone in the dipole's cell, with a search for lower electronic states, in our DFT code (576 atoms): 67 s on one H100.", "r²SCAN relaxation of the host alone in the perfect supercell, with a search for lower electronic states, in our DFT code (576 atoms): 24 s on one H100.", "r²SCAN relaxation of the defect in the perfect supercell, with a search for lower electronic states, in our DFT code, 7 runs (576 atoms): 35 to 195 s each on one H100.", "HSE06 single point of the defect in the perfect supercell, with a search for lower electronic states, in our DFT code, 5 runs (576 atoms): 56 to 486 s each on one H100.", "HSE06 single point of the host alone in the perfect supercell, with a search for lower electronic states, in our DFT code (576 atoms): 50 s on one H100.", "dielectric-dependent r²SCAN hybrid single point of the defect in the perfect supercell, with a search for lower electronic states, in our DFT code (576 atoms): 97 s on one H100.", "dielectric-dependent r²SCAN hybrid single point of the host alone in the perfect supercell, with a search for lower electronic states, in our DFT code (576 atoms): 72 s on one H100."]}